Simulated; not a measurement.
{"formula": "SrClF", "space_group": "P4/nmm", "property": "Bader charges", "method": {"name": "r²SCAN, with Bader's analysis of the density", "program": "our DFT code", "known_error": "In our tests on over 100 crystals, our DFT code's and VASP's mean charges of an element differed by 0.01 e in the median, and by about 0.3 e at most, in perchlorates, where our DFT code's match a calculation with all the electrons."}, "notes": ["A Bader charge is not an oxidation state: in a salt it's usually smaller, and in an alloy it also counts how the atoms share the space.", "Our own script averages the atoms' charges, and gives any maximum of the density on a bond between two like atoms of a non-metal or metalloid to those atoms.", "The remaining notes are on the crystal's structure and ground state.", "The gap of a halide in r²SCAN is typically 25 to 35% too narrow, by our tests."], "structure": {"origin_choice": 2, "cell": {"a": 4.124, "c": 6.98}, "sites": [["Sr", "2c", 0.25, 0.25, 0.2002], ["Cl", "2c", 0.25, 0.25, 0.6453], ["F", "2a", 0.75, 0.25, 0]], "relaxed_in": "r²SCAN", "starting_structure": "a measured one from the Crystallography Open Database"}, "values": {"mean_charges_e": {"Sr": 1.68, "Cl": -0.82, "F": -0.86}, "mean_basin_volumes_Å3": {"Sr": 16.9, "Cl": 29.0, "F": 13.5}}, "ground_state": {"method": "r²SCAN", "program": "our DFT code", "energy_above_hull_meV_per_atom": 0, "magnetic_order": "none"}, "run_times": {"this_property": ["Our DFT code, r²SCAN single point with Bader charges (6 atoms, 384 k-points): 6 s on 4 vCPUs (AMD EPYC)."]}}